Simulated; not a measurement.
{"series": "NH₂ on the dangling bonds in a stack of SiO₂ on Si(001)", "what_changes": "the site", "about": "These values are gathered from the members' own records, and the series may have further members that aren't given here. A pair of members is compared in the methods that have both. The methods disagree on it if two put it in opposite orders, each by more than any stated margin, and it's otherwise too close to tell if one is within that margin. Signs are counted likewise. A percentage is null where the mean size is within the margin. Agreement between methods doesn't show that they're right.", "quantities": [{"quantity": "the binding energy against the free atoms or radicals, in eV, with the Fermi level at mid-gap in Si", "methods_and_checks": ["Plane-wave PAW DFT, with waves that fade out about a cutoff of 510 eV and end at 561, the one k-point (¼, ¼, ¼) and 0.01 eV of Gaussian smearing. The meta-GGA r²SCAN and the screened hybrid HSE06 each relaxed all the atoms, at a fixed lattice. The learned potential PET-MAD proposed the forms. Each defect is in its lowest held charge, and a group such as OH is whole unless a note says otherwise. A layer's band edges are calculated apart, in the same functional on a k-mesh, and lined up by the potential at its inner atoms. They are the bulk material's, and lack a thin layer's confinement, though a monolayer's are those of the lone sheet. A crystal's have r²SCAN's shift from spin–orbit coupling, which nothing else has, and a glass's lie in the tails of its bands. Against 10 measured activation energies of H₂'s reaction with dangling bonds and of the H's loss, with zero-point terms, HSE06 was 0.35 eV off on average (16% of their size). That missed our marks, but beat predicting no change between like cases. The others' mean misses were: HISS 0.36 eV (17%), r²SCAN 0.39 eV (18%). At the Si and Ge of a channel, its barriers counted from H₂ in the gas were on average 0.33 eV too low (21%), and its energies to free an H atom 0.48 eV too high (18%). Some of the measured barriers count from H₂ dissolved in the oxide, which could move that first error by 0.1 eV (6%) either way. Those are all in Si, SiGe, SiC or SiO₂, and no other material's, passivant's or step's energy was checked. r²SCAN's anharmonic X–H stretches were on average 2.6% from 12 measured ones, some of them on free surfaces. That failed our check, as it did no better between like cases than predicting no change. Against 10 measured levels of dangling bonds at Si and SiC under SiO₂, HSE06 was 0.58 eV off on average (28% of the gap). That failed our check, as it did no better between like cases than predicting no change. On Si its +1/0 levels were on average 0.31 eV too low (28%), and its 0/−1 levels 0.13 eV too high (12%). On SiC those of a C adatom over a second-layer C, which may not be the measured centre, were 2.01 eV too high (62%). Against 46 measured levels of main-group defects in bulk crystals, placed in the middle of such stacks' channels, HSE06 gave a value for 43, and was 0.13 eV off on average (7% of the gap). That missed our marks, but beat predicting no change between like cases. Against 24 measured levels of transition metals placed likewise, HSE06 was 0.18 eV off on average (13% of the gap). That passed our check. Against 9 measured levels in insulators, which are less surely assigned, HSE06 gave a value for 7, and was 0.54 eV off on average (8% of the insulator's calculated gap), mostly too low. That missed our marks, but beat predicting no change between like cases. Against 36 measured valence offsets at insulators, HSE06 was 0.73 eV off on average (36% of their size), mostly too low. That missed our marks, but beat predicting no change between like cases. HSE06's isotropic hyperfine couplings were a median of 22% from 9 measured ones. That missed our marks, but beat predicting no change between like cases. For SiO₂ on Si(001), the HSE06 barrier for holes from Si into amorphous SiO₂, as a mean over its interfaces, is 0.74 eV (17%) under the median of 4 laboratories' measurements. For SiO₂ on Si(001), the HSE06 barrier for electrons from the valence edge of Si into amorphous SiO₂, as a mean over its interfaces, is 0.49 eV (12%) under the median of 2 laboratories' measurements."], "members": [{"member": "a dangling bond on Si, backed by three O, at H139, 3.1 Å into the amorphous SiO₂ from interface 1, Si(001) under SiO₂", "note": "The stack was built round an H atom at this site, so a larger passivant may have less room than one that was there as the insulator grew.", "HSE06": 5.27, "HISS": 5.37, "r²SCAN": 5.25}, {"member": "a dangling bond on Si, backed by three Si (a model of the Pb1 centre), at H136, 0.7 Å into the Si from interface 2, Si(001) under SiO₂", "note": "The stack was built round an H atom at this site, so a larger passivant may have less room than one that was there as the insulator grew.", "HSE06": 3.69, "HISS": 3.78, "r²SCAN": 3.72}], "agreement": {"margin": 0.05, "all methods": {"on_each_member's_sign": {"agree": 2, "disagree": 0}, "on_each_pair's_order": {"agree": 1, "disagree": 0}}, "HISS against HSE06": {"on_each_member's_sign": {"agree": 2, "disagree": 0}, "on_each_pair's_order": {"agree": 1, "disagree": 0}, "mean_difference": 0.095, "mean_absolute_difference_as_percent_of_the_mean_size": 2.1, "mean_absolute_difference_in_changes_between_members_as_percent_of_their_mean_size": 0.6}, "r²SCAN against HSE06": {"on_each_member's_sign": {"agree": 2, "disagree": 0}, "on_each_pair's_order": {"agree": 1, "disagree": 0}, "mean_difference": 0.005, "mean_absolute_difference_as_percent_of_the_mean_size": 0.6, "mean_absolute_difference_in_changes_between_members_as_percent_of_their_mean_size": 3.2}}}, {"quantity": "the energy that passivation takes up, in eV, with atoms exchanged with their elements and the Fermi level at mid-gap in Si", "methods_and_checks": ["Plane-wave PAW DFT, with waves that fade out about a cutoff of 510 eV and end at 561, the one k-point (¼, ¼, ¼) and 0.01 eV of Gaussian smearing. The meta-GGA r²SCAN and the screened hybrid HSE06 each relaxed all the atoms, at a fixed lattice. The learned potential PET-MAD proposed the forms. Each defect is in its lowest held charge, and a group such as OH is whole unless a note says otherwise. A layer's band edges are calculated apart, in the same functional on a k-mesh, and lined up by the potential at its inner atoms. They are the bulk material's, and lack a thin layer's confinement, though a monolayer's are those of the lone sheet. A crystal's have r²SCAN's shift from spin–orbit coupling, which nothing else has, and a glass's lie in the tails of its bands. Against 10 measured activation energies of H₂'s reaction with dangling bonds and of the H's loss, with zero-point terms, HSE06 was 0.35 eV off on average (16% of their size). That missed our marks, but beat predicting no change between like cases. The others' mean misses were: HISS 0.36 eV (17%), r²SCAN 0.39 eV (18%). At the Si and Ge of a channel, its barriers counted from H₂ in the gas were on average 0.33 eV too low (21%), and its energies to free an H atom 0.48 eV too high (18%). Some of the measured barriers count from H₂ dissolved in the oxide, which could move that first error by 0.1 eV (6%) either way. Those are all in Si, SiGe, SiC or SiO₂, and no other material's, passivant's or step's energy was checked. r²SCAN's anharmonic X–H stretches were on average 2.6% from 12 measured ones, some of them on free surfaces. That failed our check, as it did no better between like cases than predicting no change. Against 10 measured levels of dangling bonds at Si and SiC under SiO₂, HSE06 was 0.58 eV off on average (28% of the gap). That failed our check, as it did no better between like cases than predicting no change. On Si its +1/0 levels were on average 0.31 eV too low (28%), and its 0/−1 levels 0.13 eV too high (12%). On SiC those of a C adatom over a second-layer C, which may not be the measured centre, were 2.01 eV too high (62%). Against 46 measured levels of main-group defects in bulk crystals, placed in the middle of such stacks' channels, HSE06 gave a value for 43, and was 0.13 eV off on average (7% of the gap). That missed our marks, but beat predicting no change between like cases. Against 24 measured levels of transition metals placed likewise, HSE06 was 0.18 eV off on average (13% of the gap). That passed our check. Against 9 measured levels in insulators, which are less surely assigned, HSE06 gave a value for 7, and was 0.54 eV off on average (8% of the insulator's calculated gap), mostly too low. That missed our marks, but beat predicting no change between like cases. Against 36 measured valence offsets at insulators, HSE06 was 0.73 eV off on average (36% of their size), mostly too low. That missed our marks, but beat predicting no change between like cases. HSE06's isotropic hyperfine couplings were a median of 22% from 9 measured ones. That missed our marks, but beat predicting no change between like cases. For SiO₂ on Si(001), the HSE06 barrier for holes from Si into amorphous SiO₂, as a mean over its interfaces, is 0.74 eV (17%) under the median of 4 laboratories' measurements. For SiO₂ on Si(001), the HSE06 barrier for electrons from the valence edge of Si into amorphous SiO₂, as a mean over its interfaces, is 0.49 eV (12%) under the median of 2 laboratories' measurements."], "members": [{"member": "a dangling bond on Si, backed by three O, at H139, 3.1 Å into the amorphous SiO₂ from interface 1, Si(001) under SiO₂", "note": "The stack was built round an H atom at this site, so a larger passivant may have less room than one that was there as the insulator grew.", "HSE06": -3.79, "HISS": -4.02, "r²SCAN": -3.77}, {"member": "a dangling bond on Si, backed by three Si (a model of the Pb1 centre), at H136, 0.7 Å into the Si from interface 2, Si(001) under SiO₂", "note": "The stack was built round an H atom at this site, so a larger passivant may have less room than one that was there as the insulator grew.", "HSE06": -2.21, "HISS": -2.43, "r²SCAN": -2.24}], "agreement": {"margin": 0.05, "all methods": {"on_each_member's_sign": {"agree": 2, "disagree": 0}, "on_each_pair's_order": {"agree": 1, "disagree": 0}}, "HISS against HSE06": {"on_each_member's_sign": {"agree": 2, "disagree": 0}, "on_each_pair's_order": {"agree": 1, "disagree": 0}, "mean_difference": -0.225, "mean_absolute_difference_as_percent_of_the_mean_size": 7.5, "mean_absolute_difference_in_changes_between_members_as_percent_of_their_mean_size": 0.6}, "r²SCAN against HSE06": {"on_each_member's_sign": {"agree": 2, "disagree": 0}, "on_each_pair's_order": {"agree": 1, "disagree": 0}, "mean_difference": -0.005, "mean_absolute_difference_as_percent_of_the_mean_size": 0.8, "mean_absolute_difference_in_changes_between_members_as_percent_of_their_mean_size": 3.2}}}]}